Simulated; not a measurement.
{"formula": "Sr2NpSe4", "space_group": "Pbam", "property": "Mössbauer parameters", "of": {"nucleus": "237Np"}, "method": {"name": "r²SCAN+rVV10", "program": "dft", "known_error": "In our tests its isomer shifts missed 6 measured ones by 6 mm/s on average, of a range of 92."}, "notes": ["The parameters are for atoms at rest. They are calculated with harder PAW data than usual. Velocities are for the γ ray of 59.54 keV. The coupling is eQVzz, for the ground level's tabulated quadrupole moment Q of +3886 mb (Stone, IAEA, INDC(NDS)-0833, 2021).", "The isomer shift is against NpAl₂, from the density at the nucleus by a straight line that is fitted to the measured shifts of 6 sites. So few sites, of which only one is in a metal, make the known error itself unsure. The one of Np(VI) was missed by 16 mm/s when it was left out of the fit. We haven't compared this nucleus's calculated couplings with measured ones.", "Spin–orbit coupling is left out, which can move the gradients at and beside Np. In our tests it moved some heavy elements' by next to nothing, and Bi's in Bi₂Se₃ by over half.", "The gradients are those of the magnetic state, whose order, uneven filling of the orbitals or slight distortion can give a site a gradient or an asymmetry that the structure's symmetry forbids.", "The remaining notes are on the crystal's structure and ground state.", "A partly filled 5f shell has several states in r²SCAN, and a calculation can end in one that is up to 0.1 eV per atom above the lowest, with another gap and another ranking of the magnetic orders.", "The ground state's moments on neptunium are the spins alone, without the orbital moments that spin–orbit coupling brings. The real moments on neptunium, and their order, may be quite different, or they may vanish.", "r²SCAN puts the filled 5f levels of neptunium too high and the empty ones too low, so the real gap may be much wider than r²SCAN's.", "r²SCAN+rVV10 can choose the wrong magnetic order, or give one to a crystal that really has none."], "values": {"sites": {"Np": {"isomer_shift_mm_per_s": 0, "quadrupole_coupling_mm_per_s": null}}}, "structure": {"cell": {"a": 7.67, "b": 12.478, "c": 4.361}, "sites": [["Sr", "4g", 0.0882, 0.3168, 0], ["Np", "2b", 0, 0, 0.5], ["Se", "4g", 0.233, 0.0493, 0], ["Se", "4h", 0.1312, 0.7933, 0.5]], "relaxed_in": "r²SCAN+rVV10", "starting_structure": "a calculated one from the Alexandria database"}, "ground_state": {"method": "r²SCAN+rVV10", "program": "dft", "energy_above_hull_meV_per_atom": 20, "magnetic_order": "antiferromagnetic"}, "notes_on_the_results": {"notes": ["At Np the calculation gives a quadrupole coupling eQVzz of +29.72 mm/s, from Vzz = +15.2 at 83° to its shortest bond (to Se) and η = 0.68, with Vzz in 10²¹ V/m².", "No quadrupole coupling is given as a value, since the f shell may be partly filled, and this calculation can't be relied on for which of its orbitals are filled.", "No hyperfine field is given, since at Np it usually comes mostly from the 5f electrons' orbital moment, which needs spin–orbit coupling."]}, "run_times": {"this_property": ["r²SCAN+rVV10 single point with electric field gradients (14 atoms, 135 k-points, spin-polarised, 800 eV cutoff): 8.3 min on 16 vCPUs (Intel Xeon)."]}}